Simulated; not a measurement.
{"formula": "ScRh2Si2", "space_group": "I4/mmm", "property": "Bader charges", "method": {"name": "r²SCAN, with Bader's analysis of the density", "program": "our DFT code", "known_error": "In our tests on over 100 crystals, our DFT code's and VASP's mean charges of an element differed by 0.01 e in the median, and by about 0.3 e at most, in perchlorates, where our DFT code's match a calculation with all the electrons."}, "notes": ["A Bader charge is not an oxidation state: in a salt it's usually smaller, and in an alloy it also counts how the atoms share the space.", "Our own script averages the atoms' charges, and gives any maximum of the density on a bond between two like atoms of a non-metal or metalloid to those atoms.", "Electrons between the atoms, as in an electride, count as an atom's unless the density has a maximum there."], "structure": {"cell": {"a": 3.968, "c": 9.773}, "sites": [["Sc", "2a", 0, 0, 0], ["Rh", "4d", 0, 0.5, 0.25], ["Si", "4e", 0, 0, 0.3803]], "relaxed_in": "r²SCAN", "starting_structure": "a calculated one, made by putting other elements into a structure from the Materials Project or the Crystallography Open Database and relaxing it with the learned potential PET-OMat"}, "values": {"mean_charges_e": {"Sc": 1.66, "Rh": -1.17, "Si": 0.34}, "mean_basin_volumes_Å3": {"Sc": 11.4, "Rh": 19.0, "Si": 13.7}}, "ground_state": {"method": "r²SCAN", "program": "our DFT code", "energy_above_hull_meV_per_atom": 0, "magnetic_order": "none"}, "run_times": {"this_property": ["Our DFT code, r²SCAN single point with Bader charges (5 atoms, 1,125 k-points): 16 s on 4 vCPUs (AMD EPYC)."]}}